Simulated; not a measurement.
{"formula": "RbLuMo2O8", "space_group": "P-3m1", "property": "effective masses", "method": {"name": "r²SCAN without spin–orbit coupling or phonons, as the bare bands' conductivity masses, averaged over each edge's carriers at 300 K", "program": "The DFT code and BoltzTraP2 26.3.1", "known_error": "We have no test on bands as narrow as its holes', whose masses depend strongly on the functional, and whose real carriers often hop as small polarons, while in our tests the electrons' masses of 12 semiconductors were 8% off HSE06's."}, "notes": ["A carrier's mass is the harmonic mean over directions.", "The distance to the next band is the least at one k-point, among the states within 0.1 eV of the edge.", "r²SCAN puts lutetium's filled 4f level too high, so it may form the valence top here or mix into it, where a real crystal's doesn't.", "The remaining notes are on the crystal's structure and ground state.", "In a wide-gap oxide of Ti, V, Nb, Ta, Mo or W, the gap in r²SCAN is typically 0 to 15% below the measured edge of absorption, by our tests."], "caution": "Some of these results are doubtful; see the notes after them.", "values": {"electron_mass_mₑ": 1.7, "electron_masses_by_direction_mₑ": {"in the ab plane": 1.3, "along c": 5.9}, "electron_density_of_states_mass_mₑ": 2.9, "effective_density_of_conduction_states_at_300_K_per_cm3": 1.2e+20, "conduction_bottom_at": "Γ", "distance_to_the_next_conduction_band_eV": 0.0, "hole_mass_mₑ": 9.4, "hole_masses_by_direction_mₑ": {"in the ab plane": 9.7, "along c": 8.7}, "hole_density_of_states_mass_mₑ": 17, "effective_density_of_valence_states_at_300_K_per_cm3": 1.7e+21, "valence_top_at": "M", "distance_to_the_next_valence_band_eV": 0.0}, "structure": {"cell": {"a": 5.922, "c": 7.655}, "sites": [["Rb", "1a", 0, 0, 0], ["Lu", "1b", 0, 0, 0.5], ["Mo", "2d", "1/3", "2/3", 0.2501], ["O", "2d", "1/3", "2/3", 0.0253], ["O", "6i", 0.1689, 0.8311, 0.3249]], "relaxed_in": "r²SCAN", "starting_structure": "a calculated one from the Open Quantum Materials Database"}, "ground_state": {"method": "r²SCAN", "program": "dft", "energy_above_hull_meV_per_atom": 15, "magnetic_order": "none"}, "notes_on_the_results": {"notes": ["Two bands meet at the conduction bottom, to within 5 meV.", "With spin–orbit coupling the valence top is at K, so the holes' masses may differ from these.", "The remaining notes are on the crystal's structure and ground state.", "The crystal lies 15 meV per atom above another structure of this formula, one built by analogy with a form of KLuMo₂O₈, in space group Pbcn."]}, "run_times": {"this_property": ["r²SCAN single point with band energies (12 atoms, 48 k-points, bands at 38 k-points): 7 s on 4 vCPUs (AMD EPYC).", "r²SCAN single point with band energies, 4 runs (12 atoms, 48 k-points): from 8 s (bands at 134 k-points) to 18 s (bands at 320 k-points) on 16 vCPUs (Intel Xeon), summing to 50 s.", "BoltzTraP2, band interpolation and Boltzmann transport (12 atoms, 11 bands, 355 irreducible k-points): 7 s on 4 vCPUs (AMD EPYC).", "Together these used 14 vCPU-minutes."]}}